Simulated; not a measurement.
{"series": "NH₃ splitting across Zn–O in amorphous films", "what_changes": "the film", "about": "These values are gathered from the members' own records, and the series may have further members that aren't given here. A pair of members is compared in the methods that have both. The methods disagree on it if two put it in opposite orders, each by more than any stated margin, and it's otherwise too close to tell if one is within that margin. Signs are counted likewise. A percentage is null where the mean size is within the margin. Agreement between methods doesn't show that they're right.", "quantities": [{"quantity": "the lowest top over the free gas, in eV", "methods_and_checks": ["Plane-wave PAW DFT in VASP 6.6.1, at Γ, in periodic amorphous cells with no surface, which a learned potential quenched or annealed and DFT relaxed. The learned potential PET-MAD searched the bonds, and r²SCAN+rVV10 repeated a few. The other methods are single points at its structures. A molecule H–Y splits across a bond M–X, to give M–Y and X–H. It reacts, with no second one to help it, and energies have no zero-point term. A top is a path's highest saddle, and its barrier counts from the lowest minimum found before it, inside the film. A lowest value is among the few bonds that DFT repeated, and a typical one is a mean over about three near the potential's median. Energies over the free gas include the strain of making room in a cell of fixed volume, which a surface would spare, and which can outweigh the bonds' own energies in a dense film or for a large molecule. At a metal, Y usually ends among several cations, of which M is only one and needn't be the nearest, so a film's different bonds can give much the same products. In a silicate X may have no second Si, so that the reaction there cuts no bridge between two Si. These reactions missed our thin check against measurements: the lowest energies of reaction were about 1.1 eV (530%) too low, the measured ones lay between our lowest and typical ones, and one of three orders was wrong. In small molecules all four functionals put such tops about 0.2 eV (15%) under CCSD(T)'s, so their agreement doesn't bound the error. A typical value is also unsure by about 0.2 eV (11 to 27%), from the choice of bonds. In films with a metal, a harder search moved values by up to 0.4 eV (about half their size), and a large molecule's typical ones by far more."], "members": [{"member": "amorphous InGaZnO₄", "note": "Of the 5 bonds studied, the molecule falls apart from a start with the bond already open at 1. The lowest start from which it falls apart lies about 2.3 eV over the free gas, in r²SCAN+rVV10. M and X stay bonded. With the gas taken from the path's start, the film relaxes to a form 0.32 eV over its first, so energies over the bare film may be too high by as much, and the barrier off by as much. The path's own end is only 0.03 eV under its top, so the way on to the products' lowest form may pass higher.", "r²SCAN+rVV10": -0.07, "r²SCAN": 0.29, "rev-vdW-DF2": 0.23, "PBE0-D3(BJ)": -0.02}, {"member": "amorphous ZnSnO₃", "note": "It isn't known whether the film goes back to what it was once the gas is taken away. The path's stretches weren't all joined by saddles' own descents, so it may have a further hump. The path's own end is only 0.01 eV under its top, so the way on to the products' lowest form may pass higher.", "r²SCAN+rVV10": 0.67, "r²SCAN": 0.99, "rev-vdW-DF2": 1.11, "PBE0-D3(BJ)": 0.59}, {"member": "amorphous Zn₂SiO₄", "r²SCAN+rVV10": -0.53, "r²SCAN": -0.21, "rev-vdW-DF2": -0.38, "PBE0-D3(BJ)": -0.44}], "agreement": {"margin": 0.1, "all methods": {"on_each_member's_sign": {"agree": 2, "disagree": 0, "too_close_to_tell": 1}, "on_each_pair's_order": {"agree": 3, "disagree": 0}}, "r²SCAN against r²SCAN+rVV10": {"on_each_member's_sign": {"agree": 2, "disagree": 0, "too_close_to_tell": 1}, "on_each_pair's_order": {"agree": 3, "disagree": 0}, "mean_difference": 0.333, "mean_absolute_difference_as_percent_of_the_mean_size": 78.7, "mean_absolute_difference_in_changes_between_members_as_percent_of_their_mean_size": 3.3}, "rev-vdW-DF2 against r²SCAN+rVV10": {"on_each_member's_sign": {"agree": 2, "disagree": 0, "too_close_to_tell": 1}, "on_each_pair's_order": {"agree": 3, "disagree": 0}, "mean_difference": 0.297, "mean_absolute_difference_as_percent_of_the_mean_size": 70.1, "mean_absolute_difference_in_changes_between_members_as_percent_of_their_mean_size": 24.2}, "PBE0-D3(BJ) against r²SCAN+rVV10": {"on_each_member's_sign": {"agree": 2, "disagree": 0, "too_close_to_tell": 1}, "on_each_pair's_order": {"agree": 3, "disagree": 0}, "mean_difference": 0.02, "mean_absolute_difference_as_percent_of_the_mean_size": 17.3, "mean_absolute_difference_in_changes_between_members_as_percent_of_their_mean_size": 14.2}}}, {"quantity": "the barrier at the bond with the lowest top, in eV", "methods_and_checks": ["Plane-wave PAW DFT in VASP 6.6.1, at Γ, in periodic amorphous cells with no surface, which a learned potential quenched or annealed and DFT relaxed. The learned potential PET-MAD searched the bonds, and r²SCAN+rVV10 repeated a few. The other methods are single points at its structures. A molecule H–Y splits across a bond M–X, to give M–Y and X–H. It reacts, with no second one to help it, and energies have no zero-point term. A top is a path's highest saddle, and its barrier counts from the lowest minimum found before it, inside the film. A lowest value is among the few bonds that DFT repeated, and a typical one is a mean over about three near the potential's median. Energies over the free gas include the strain of making room in a cell of fixed volume, which a surface would spare, and which can outweigh the bonds' own energies in a dense film or for a large molecule. At a metal, Y usually ends among several cations, of which M is only one and needn't be the nearest, so a film's different bonds can give much the same products. In a silicate X may have no second Si, so that the reaction there cuts no bridge between two Si. These reactions missed our thin check against measurements: the lowest energies of reaction were about 1.1 eV (530%) too low, the measured ones lay between our lowest and typical ones, and one of three orders was wrong. In small molecules all four functionals put such tops about 0.2 eV (15%) under CCSD(T)'s, so their agreement doesn't bound the error. A typical value is also unsure by about 0.2 eV (11 to 27%), from the choice of bonds. In films with a metal, a harder search moved values by up to 0.4 eV (about half their size), and a large molecule's typical ones by far more."], "members": [{"member": "amorphous InGaZnO₄", "note": "Of the 5 bonds studied, the molecule falls apart from a start with the bond already open at 1. M and X stay bonded. With the gas taken from the path's start, the film relaxes to a form 0.32 eV over its first, so energies over the bare film may be too high by as much, and the barrier off by as much. The path's own end is only 0.03 eV under its top, so the way on to the products' lowest form may pass higher.", "r²SCAN+rVV10": 0.65, "r²SCAN": 0.65, "rev-vdW-DF2": 0.77, "PBE0-D3(BJ)": 0.62}, {"member": "amorphous ZnSnO₃", "note": "It isn't known whether the film goes back to what it was once the gas is taken away. The path's stretches weren't all joined by saddles' own descents, so it may have a further hump. The path's own end is only 0.01 eV under its top, so the way on to the products' lowest form may pass higher.", "r²SCAN+rVV10": 0.59, "r²SCAN": 0.6, "rev-vdW-DF2": 0.55, "PBE0-D3(BJ)": 0.6}, {"member": "amorphous Zn₂SiO₄", "r²SCAN+rVV10": 1.39, "r²SCAN": 1.4, "rev-vdW-DF2": 1.35, "PBE0-D3(BJ)": 1.44}], "agreement": {"margin": 0.1, "all methods": {"on_each_member's_sign": {"agree": 3, "disagree": 0}, "on_each_pair's_order": {"agree": 2, "disagree": 0, "too_close_to_tell": 1}}, "r²SCAN against r²SCAN+rVV10": {"on_each_member's_sign": {"agree": 3, "disagree": 0}, "on_each_pair's_order": {"agree": 2, "disagree": 0, "too_close_to_tell": 1}, "mean_difference": 0.00667, "mean_absolute_difference_as_percent_of_the_mean_size": 0.8, "mean_absolute_difference_in_changes_between_members_as_percent_of_their_mean_size": 1.3}, "rev-vdW-DF2 against r²SCAN+rVV10": {"on_each_member's_sign": {"agree": 3, "disagree": 0}, "on_each_pair's_order": {"agree": 2, "disagree": 0, "too_close_to_tell": 1}, "mean_difference": 0.0133, "mean_absolute_difference_as_percent_of_the_mean_size": 7.6, "mean_absolute_difference_in_changes_between_members_as_percent_of_their_mean_size": 20.0}, "PBE0-D3(BJ) against r²SCAN+rVV10": {"on_each_member's_sign": {"agree": 3, "disagree": 0}, "on_each_pair's_order": {"agree": 2, "disagree": 0, "too_close_to_tell": 1}, "mean_difference": 0.01, "mean_absolute_difference_as_percent_of_the_mean_size": 3.4, "mean_absolute_difference_in_changes_between_members_as_percent_of_their_mean_size": 10.0}}}, {"quantity": "the lowest energy of reaction, in eV", "methods_and_checks": ["Plane-wave PAW DFT in VASP 6.6.1, at Γ, in periodic amorphous cells with no surface, which a learned potential quenched or annealed and DFT relaxed. The learned potential PET-MAD searched the bonds, and r²SCAN+rVV10 repeated a few. The other methods are single points at its structures. A molecule H–Y splits across a bond M–X, to give M–Y and X–H. It reacts, with no second one to help it, and energies have no zero-point term. A top is a path's highest saddle, and its barrier counts from the lowest minimum found before it, inside the film. A lowest value is among the few bonds that DFT repeated, and a typical one is a mean over about three near the potential's median. Energies over the free gas include the strain of making room in a cell of fixed volume, which a surface would spare, and which can outweigh the bonds' own energies in a dense film or for a large molecule. At a metal, Y usually ends among several cations, of which M is only one and needn't be the nearest, so a film's different bonds can give much the same products. In a silicate X may have no second Si, so that the reaction there cuts no bridge between two Si. These reactions missed our thin check against measurements: the lowest energies of reaction were about 1.1 eV (530%) too low, the measured ones lay between our lowest and typical ones, and one of three orders was wrong. In small molecules all four functionals put such tops about 0.2 eV (15%) under CCSD(T)'s, so their agreement doesn't bound the error. A typical value is also unsure by about 0.2 eV (11 to 27%), from the choice of bonds. In films with a metal, a harder search moved values by up to 0.4 eV (about half their size), and a large molecule's typical ones by far more."], "members": [{"member": "amorphous InGaZnO₄", "note": "M and X stay bonded.", "r²SCAN+rVV10": -0.43, "r²SCAN": -0.07, "rev-vdW-DF2": -0.2, "PBE0-D3(BJ)": -0.41}, {"member": "amorphous ZnSnO₃", "r²SCAN+rVV10": 0.09, "r²SCAN": 0.46, "rev-vdW-DF2": 0.38, "PBE0-D3(BJ)": 0.2}, {"member": "amorphous Zn₂SiO₄", "r²SCAN+rVV10": -1.7, "r²SCAN": -1.38, "rev-vdW-DF2": -1.6, "PBE0-D3(BJ)": -1.64}], "agreement": {"margin": 0.1, "all methods": {"on_each_member's_sign": {"agree": 1, "disagree": 0, "too_close_to_tell": 2}, "on_each_pair's_order": {"agree": 3, "disagree": 0}}, "r²SCAN against r²SCAN+rVV10": {"on_each_member's_sign": {"agree": 1, "disagree": 0, "too_close_to_tell": 2}, "on_each_pair's_order": {"agree": 3, "disagree": 0}, "mean_difference": 0.35, "mean_absolute_difference_as_percent_of_the_mean_size": 47.3, "mean_absolute_difference_in_changes_between_members_as_percent_of_their_mean_size": 2.8}, "rev-vdW-DF2 against r²SCAN+rVV10": {"on_each_member's_sign": {"agree": 2, "disagree": 0, "too_close_to_tell": 1}, "on_each_pair's_order": {"agree": 3, "disagree": 0}, "mean_difference": 0.207, "mean_absolute_difference_as_percent_of_the_mean_size": 27.9, "mean_absolute_difference_in_changes_between_members_as_percent_of_their_mean_size": 10.6}, "PBE0-D3(BJ) against r²SCAN+rVV10": {"on_each_member's_sign": {"agree": 2, "disagree": 0, "too_close_to_tell": 1}, "on_each_pair's_order": {"agree": 3, "disagree": 0}, "mean_difference": 0.0633, "mean_absolute_difference_as_percent_of_the_mean_size": 8.6, "mean_absolute_difference_in_changes_between_members_as_percent_of_their_mean_size": 5.0}}}, {"quantity": "a typical top over the free gas, in eV", "methods_and_checks": ["Plane-wave PAW DFT in VASP 6.6.1, at Γ, in periodic amorphous cells with no surface, which a learned potential quenched or annealed and DFT relaxed. The learned potential PET-MAD searched the bonds, and r²SCAN+rVV10 repeated a few. The other methods are single points at its structures. A molecule H–Y splits across a bond M–X, to give M–Y and X–H. It reacts, with no second one to help it, and energies have no zero-point term. A top is a path's highest saddle, and its barrier counts from the lowest minimum found before it, inside the film. A lowest value is among the few bonds that DFT repeated, and a typical one is a mean over about three near the potential's median. Energies over the free gas include the strain of making room in a cell of fixed volume, which a surface would spare, and which can outweigh the bonds' own energies in a dense film or for a large molecule. At a metal, Y usually ends among several cations, of which M is only one and needn't be the nearest, so a film's different bonds can give much the same products. In a silicate X may have no second Si, so that the reaction there cuts no bridge between two Si. These reactions missed our thin check against measurements: the lowest energies of reaction were about 1.1 eV (530%) too low, the measured ones lay between our lowest and typical ones, and one of three orders was wrong. In small molecules all four functionals put such tops about 0.2 eV (15%) under CCSD(T)'s, so their agreement doesn't bound the error. A typical value is also unsure by about 0.2 eV (11 to 27%), from the choice of bonds. In films with a metal, a harder search moved values by up to 0.4 eV (about half their size), and a large molecule's typical ones by far more."], "members": [{"member": "amorphous InGaZnO₄", "note": "It's over 2 bonds. Of the 3 typical bonds studied, the molecule falls apart from a start with the bond already open at 1. M and X stay bonded at 2 of them.", "r²SCAN+rVV10": 1.87, "r²SCAN": 2.21, "rev-vdW-DF2": 2.2, "PBE0-D3(BJ)": 1.82}, {"member": "amorphous ZnSnO₃", "note": "It's over 3 bonds. A doubt at one of them: With the gas taken from the path's start, the film relaxes to a form 0.21 eV over its first, so energies over the bare film may be too high by as much, and the barrier off by as much. A doubt at one of them: It isn't known whether the film goes back to what it was once the gas is taken away.", "r²SCAN+rVV10": 1.68, "r²SCAN": 2.03, "rev-vdW-DF2": 1.97, "PBE0-D3(BJ)": 1.7}, {"member": "amorphous Zn₂SiO₄", "note": "It's over 3 bonds. M and X stay bonded at 2 of them.", "r²SCAN+rVV10": 1.91, "r²SCAN": 2.26, "rev-vdW-DF2": 2.04, "PBE0-D3(BJ)": 2.03}], "agreement": {"margin": 0.1, "all methods": {"on_each_member's_sign": {"agree": 3, "disagree": 0}, "on_each_pair's_order": {"agree": 1, "disagree": 1, "too_close_to_tell": 1}}, "r²SCAN against r²SCAN+rVV10": {"on_each_member's_sign": {"agree": 3, "disagree": 0}, "on_each_pair's_order": {"agree": 2, "disagree": 0, "too_close_to_tell": 1}, "mean_difference": 0.347, "mean_absolute_difference_as_percent_of_the_mean_size": 19.0, "mean_absolute_difference_in_changes_between_members_as_percent_of_their_mean_size": 4.3}, "rev-vdW-DF2 against r²SCAN+rVV10": {"on_each_member's_sign": {"agree": 3, "disagree": 0}, "on_each_pair's_order": {"agree": 1, "disagree": 0, "too_close_to_tell": 2}, "mean_difference": 0.25, "mean_absolute_difference_as_percent_of_the_mean_size": 13.7, "mean_absolute_difference_in_changes_between_members_as_percent_of_their_mean_size": 87.0}, "PBE0-D3(BJ) against r²SCAN+rVV10": {"on_each_member's_sign": {"agree": 3, "disagree": 0}, "on_each_pair's_order": {"agree": 2, "disagree": 0, "too_close_to_tell": 1}, "mean_difference": 0.03, "mean_absolute_difference_as_percent_of_the_mean_size": 3.5, "mean_absolute_difference_in_changes_between_members_as_percent_of_their_mean_size": 73.9}}}, {"quantity": "a typical energy of reaction, in eV", "methods_and_checks": ["Plane-wave PAW DFT in VASP 6.6.1, at Γ, in periodic amorphous cells with no surface, which a learned potential quenched or annealed and DFT relaxed. The learned potential PET-MAD searched the bonds, and r²SCAN+rVV10 repeated a few. The other methods are single points at its structures. A molecule H–Y splits across a bond M–X, to give M–Y and X–H. It reacts, with no second one to help it, and energies have no zero-point term. A top is a path's highest saddle, and its barrier counts from the lowest minimum found before it, inside the film. A lowest value is among the few bonds that DFT repeated, and a typical one is a mean over about three near the potential's median. Energies over the free gas include the strain of making room in a cell of fixed volume, which a surface would spare, and which can outweigh the bonds' own energies in a dense film or for a large molecule. At a metal, Y usually ends among several cations, of which M is only one and needn't be the nearest, so a film's different bonds can give much the same products. In a silicate X may have no second Si, so that the reaction there cuts no bridge between two Si. These reactions missed our thin check against measurements: the lowest energies of reaction were about 1.1 eV (530%) too low, the measured ones lay between our lowest and typical ones, and one of three orders was wrong. In small molecules all four functionals put such tops about 0.2 eV (15%) under CCSD(T)'s, so their agreement doesn't bound the error. A typical value is also unsure by about 0.2 eV (11 to 27%), from the choice of bonds. In films with a metal, a harder search moved values by up to 0.4 eV (about half their size), and a large molecule's typical ones by far more."], "members": [{"member": "amorphous InGaZnO₄", "note": "It's over 3 bonds. M and X stay bonded at 2 of them.", "r²SCAN+rVV10": 1.38, "r²SCAN": 1.72, "rev-vdW-DF2": 1.68, "PBE0-D3(BJ)": 1.4}, {"member": "amorphous ZnSnO₃", "note": "It's over 3 bonds. A doubt at one of them: With the gas taken from the path's start, the film relaxes to a form 0.21 eV over its first, so energies over the bare film may be too high by as much, and the barrier off by as much. A doubt at one of them: It isn't known whether the film goes back to what it was once the gas is taken away.", "r²SCAN+rVV10": 1.08, "r²SCAN": 1.42, "rev-vdW-DF2": 1.43, "PBE0-D3(BJ)": 1.03}, {"member": "amorphous Zn₂SiO₄", "note": "It's over 3 bonds. M and X stay bonded at 2 of them.", "r²SCAN+rVV10": 1.32, "r²SCAN": 1.68, "rev-vdW-DF2": 1.47, "PBE0-D3(BJ)": 1.45}], "agreement": {"margin": 0.1, "all methods": {"on_each_member's_sign": {"agree": 3, "disagree": 0}, "on_each_pair's_order": {"agree": 1, "disagree": 0, "too_close_to_tell": 2}}, "r²SCAN against r²SCAN+rVV10": {"on_each_member's_sign": {"agree": 3, "disagree": 0}, "on_each_pair's_order": {"agree": 2, "disagree": 0, "too_close_to_tell": 1}, "mean_difference": 0.347, "mean_absolute_difference_as_percent_of_the_mean_size": 27.5, "mean_absolute_difference_in_changes_between_members_as_percent_of_their_mean_size": 6.7}, "rev-vdW-DF2 against r²SCAN+rVV10": {"on_each_member's_sign": {"agree": 3, "disagree": 0}, "on_each_pair's_order": {"agree": 1, "disagree": 0, "too_close_to_tell": 2}, "mean_difference": 0.267, "mean_absolute_difference_as_percent_of_the_mean_size": 21.2, "mean_absolute_difference_in_changes_between_members_as_percent_of_their_mean_size": 66.7}, "PBE0-D3(BJ) against r²SCAN+rVV10": {"on_each_member's_sign": {"agree": 3, "disagree": 0}, "on_each_pair's_order": {"agree": 2, "disagree": 0, "too_close_to_tell": 1}, "mean_difference": 0.0333, "mean_absolute_difference_as_percent_of_the_mean_size": 5.3, "mean_absolute_difference_in_changes_between_members_as_percent_of_their_mean_size": 60.0}}}]}